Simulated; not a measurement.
{"material": "amorphous Al₀.₆Ge₀.₄O₁.₇ on GaN", "family": "amorphous insulators on GaN and silicon carbide", "design": {"channel": "GaN", "host": "Al", "guest": "Ge", "share": 0.4, "nitrogen": 0}, "what": "one periodic stack of amorphous Al₀.₆Ge₀.₄O₁.₇ and GaN(0001), with two interfaces", "formula": "Al28Ga120Ge19H18N120O89", "method": "Quenched from the melt with the learned potential PET-MAD, and partly relaxed in r²SCAN with the channel's inner planes held. The barriers use this stack's line-up, HSE06 edges for the channel, and dielectric-dependent PBE0 edges for the vibrating glass. The channel is two mirrored halves, whose backs are capped with hydrogen and face each other across a gap.", "check_against_measurements": {"summary": "Barriers for holes were compared with 18 photoemission values from three groups, mostly of simple oxides on GaN. A change of insulator within one group's values was 0.63 eV off, against 1.03 eV for predicting no change, but among the metal oxides alone it was hardly better than predicting no change. Barriers for electrons failed the same check (1.6 eV off, no better than no change), and oxynitrides, the interface's own dipole and the other properties are unchecked.", "properties": {"barrier for holes": {"bar": "missed, with an error in a change of 0.63 eV, where 0.5 was allowed and predicting no change gives 1.03", "least_change_taken_as_resolved": "0.65 eV"}}, "failed": {"barrier for electrons": "an error in a change of 1.63 eV, against a bar of 0.50 and 1.60 for predicting no change"}}, "known_limit": "Against 12 measured cases on GaN and SiC, ten of this method's conduction edges were within about 0.8 eV, as often high as low. MgO's was about 3 eV too low, and that of an oxide of Al and Ti 1.5 eV too high. So a change in the barrier for electrons between insulators was no better than predicting none.", "caveats": ["By our own rule, a cell is partly crystallised if its cations' strongest Bragg peak is over half a perfect crystal's. Glassy ones have 0.15 to 0.4 of it, and some lie between.", "The hybrid's gaps of these glasses can miss those of real films by about 2 eV either way. Silica's is 9.9 eV against a measured 8.9 (Afanas'ev and Stesmans, 2000), and MgO's barriers on GaN are 2.3 eV for holes and 0.1 for electrons, against a measured 1.2 and 2.8 (Supardan and colleagues, 2019)."], "against_photoemission": "This very pair wasn't compared. In the check's Al₂O₃ on GaN, the insulator's conduction edge over the channel's valence edge is 0.13 eV above the median of 3 series of measurements (whose values span 0.8 eV), and the barrier for holes is within 0.1 eV of the median of 2 series of measurements (whose values span 0.8 eV). In the check's Al₀.₆₄Ti₀.₃₆O₁.₆₈ on GaN, the insulator's conduction edge over the channel's valence edge is 1.55 eV above one group's measured value, and the barrier for holes is 0.66 eV above one group's measured value. This design may miss by another amount.", "quench_ps": 13.8, "partly_crystallised": false, "strongest_bragg_peak_of_the_cations": 0.183, "barriers_ev": {"electrons": 1.541, "holes": 2.076}, "r2scan_gap_at_one_k_point_ev": 1.936, "largest_force_left_ev_angstrom": 0.062, "structure_from_learned_potential": {"lattice_angstrom": [[9.567, 5.524, 0.0], [-9.567, 5.524, 0.0], [0.0, 0.0, 46.551]], "sites_fractional": [["Ga", 0.9904, 0.4908, 0.6035], ["Ga", 0.1709, 0.8345, 0.5982], ["Ga", 0.9981, 0.0014, 0.6008], ["Ga", 0.1695, 0.3268, 0.6045], ["Ga", 0.3384, 0.6621, 0.6034], ["Ga", 0.346, 0.1662, 0.6031], ["Ga", 0.5034, 0.5041, 0.6052], ["Ga", 0.6684, 0.8353, 0.5997], ["Ga", 0.5015, 0.9969, 0.6004], ["Ga", 0.6834, 0.3442, 0.608], ["Ga", 0.835, 0.6694, 0.5991], ["Ga", 0.839, 0.1718, 0.6027], ["N", 0.1654, 0.6601, 0.5911], ["N", 0.3379, 0.9992, 0.5866], ["N", 0.1736, 0.1627, 0.5899], ["N", 0.3338, 0.4923, 0.5898], ["N", 0.5001, 0.831, 0.587], ["N", 0.509, 0.3392, 0.5911], ["N", 0.6661, 0.667, 0.5885], ["N", 0.8344, 0.0037, 0.5873], ["N", 0.6695, 0.171, 0.5913], ["N", 0.8336, 0.5039, 0.5873], ["N", 0.0026, 0.8357, 0.5875], ["N", 0.0076, 0.3334, 0.5891], ["Ga", 0.1663, 0.6641, 0.5476], ["Ga", 0.3344, 0.001, 0.5457], ["Ga", 0.1685, 0.1668, 0.5475], ["Ga", 0.3336, 0.4982, 0.5477], ["Ga", 0.4995, 0.8328, 0.5461], ["Ga", 0.5024, 0.3351, 0.5486], ["Ga", 0.6654, 0.6657, 0.5466], ["Ga", 0.8334, 0.0009, 0.5462], ["Ga", 0.6675, 0.1687, 0.548], ["Ga", 0.8324, 0.4991, 0.5465], ["Ga", 0.9999, 0.8338, 0.5459], ["Ga", 0.0017, 0.3333, 0.5473], ["N", 0.0, 0.5, 0.5332], ["N", 0.1667, 0.8333, 0.5332], ["N", 0.0, 0.0, 0.5332], ["N", 0.1667, 0.3333, 0.5332], ["N", 0.3333, 0.6667, 0.5332], ["N", 0.3333, 0.1667, 0.5332], ["N", 0.5, 0.5, 0.5332], ["N", 0.6667, 0.8333, 0.5332], ["N", 0.5, 0.0, 0.5332], ["N", 0.6667, 0.3333, 0.5332], ["N", 0.8333, 0.6667, 0.5332], ["N", 0.8333, 0.1667, 0.5332], ["Ga", 0.0, 0.5, 0.4911], ["Ga", 0.1667, 0.8333, 0.4911], ["Ga", 0.0, 0.0, 0.4911], ["Ga", 0.1667, 0.3333, 0.4911], ["Ga", 0.3333, 0.6667, 0.4911], ["Ga", 0.3333, 0.1667, 0.4911], ["Ga", 0.5, 0.5, 0.4911], ["Ga", 0.6667, 0.8333, 0.4911], ["Ga", 0.5, 0.0, 0.4911], ["Ga", 0.6667, 0.3333, 0.4911], ["Ga", 0.8333, 0.6667, 0.4911], ["Ga", 0.8333, 0.1667, 0.4911], ["N", 0.1667, 0.6667, 0.4774], ["N", 0.3333, 1.0, 0.4774], ["N", 0.1667, 0.1667, 0.4774], ["N", 0.3333, 0.5, 0.4774], ["N", 0.5, 0.8333, 0.4774], ["N", 0.5, 0.3333, 0.4774], ["N", 0.6667, 0.6667, 0.4774], ["N", 0.8333, 1.0, 0.4774], ["N", 0.6667, 0.1667, 0.4774], ["N", 0.8333, 0.5, 0.4774], ["N", 0.0, 0.8333, 0.4774], ["N", 1.0, 0.3333, 0.4774], ["Ga", 0.1667, 0.6667, 0.4353], ["Ga", 0.3333, 1.0, 0.4353], ["Ga", 0.1667, 0.1667, 0.4353], ["Ga", 0.3333, 0.5, 0.4353], ["Ga", 0.5, 0.8333, 0.4353], ["Ga", 0.5, 0.3333, 0.4353], ["Ga", 0.6667, 0.6667, 0.4353], ["Ga", 0.8333, 1.0, 0.4353], ["Ga", 0.6667, 0.1667, 0.4353], ["Ga", 0.8333, 0.5, 0.4353], ["Ga", 0.0, 0.8333, 0.4353], ["Ga", 1.0, 0.3333, 0.4353], ["N", 0.0, 0.5, 0.4216], ["N", 0.1667, 0.8333, 0.4216], ["N", 0.0, 0.0, 0.4216], ["N", 0.1667, 0.3333, 0.4216], ["N", 0.3333, 0.6667, 0.4216], ["N", 0.3333, 0.1667, 0.4216], ["N", 0.5, 0.5, 0.4216], ["N", 0.6667, 0.8333, 0.4216], ["N", 0.5, 0.0, 0.4216], ["N", 0.6667, 0.3333, 0.4216], ["N", 0.8333, 0.6667, 0.4216], ["N", 0.8333, 0.1667, 0.4216], ["Ga", 0.0, 0.5, 0.3796], ["Ga", 0.1667, 0.8333, 0.3796], ["Ga", 0.0, 0.0, 0.3796], ["Ga", 0.1667, 0.3333, 0.3796], ["Ga", 0.3333, 0.6667, 0.3796], ["Ga", 0.3333, 0.1667, 0.3796], ["Ga", 0.5, 0.5, 0.3796], ["Ga", 0.6667, 0.8333, 0.3796], ["Ga", 0.5, 0.0, 0.3796], ["Ga", 0.6667, 0.3333, 0.3796], ["Ga", 0.8333, 0.6667, 0.3796], ["Ga", 0.8333, 0.1667, 0.3796], ["N", 0.1667, 0.6667, 0.3658], ["N", 0.3333, 1.0, 0.3658], ["N", 0.1667, 0.1667, 0.3658], ["N", 0.3333, 0.5, 0.3658], ["N", 0.5, 0.8333, 0.3658], ["N", 0.5, 0.3333, 0.3658], ["N", 0.6667, 0.6667, 0.3658], ["N", 0.8333, 1.0, 0.3658], ["N", 0.6667, 0.1667, 0.3658], ["N", 0.8333, 0.5, 0.3658], ["N", 0.0, 0.8333, 0.3658], ["N", 1.0, 0.3333, 0.3658], ["H", 0.3333, 1.0, 0.3439], ["H", 0.1667, 0.1667, 0.3439], ["H", 0.3333, 0.5, 0.3439], ["H", 0.5, 0.8333, 0.3439], ["H", 0.6667, 0.6667, 0.3439], ["H", 0.6667, 0.1667, 0.3439], ["H", 0.8333, 0.5, 0.3439], ["H", 0.0, 0.8333, 0.3439], ["H", 1.0, 0.3333, 0.3439], ["Ga", 0.9987, 0.5044, 0.0001], ["Ga", 0.1687, 0.839, 0.9992], ["Ga", 0.9984, 0.9992, 0.9993], ["Ga", 0.1622, 0.3333, 0.0007], ["Ga", 0.3359, 0.6747, 0.0015], ["Ga", 0.3314, 0.1675, 0.9981], ["Ga", 0.4944, 0.4945, 0.9979], ["Ga", 0.6689, 0.8361, 0.0005], ["Ga", 0.5072, 0.0085, 0.0022], ["Ga", 0.6779, 0.3442, 1.0], ["Ga", 0.8336, 0.669, 0.9986], ["Ga", 0.8386, 0.1718, 0.0004], ["N", 0.1694, 0.6729, 0.0141], ["N", 0.336, 0.0039, 0.0131], ["N", 0.1637, 0.1669, 0.0142], ["N", 0.3333, 0.5033, 0.0124], ["N", 0.5039, 0.8375, 0.0147], ["N", 0.5016, 0.3334, 0.0125], ["N", 0.662, 0.6641, 0.0121], ["N", 0.8349, 0.002, 0.0138], ["N", 0.6731, 0.1752, 0.0148], ["N", 0.8381, 0.5108, 0.0157], ["N", 0.0013, 0.8354, 0.0132], ["N", 0.001, 0.3402, 0.0143], ["Ga", 0.1666, 0.6676, 0.0557], ["Ga", 0.3333, 0.0006, 0.0554], ["Ga", 0.1661, 0.1661, 0.0556], ["Ga", 0.3338, 0.5003, 0.0553], ["Ga", 0.5009, 0.8339, 0.0562], ["Ga", 0.5004, 0.3331, 0.0549], ["Ga", 0.6661, 0.6655, 0.0548], ["Ga", 0.8341, 0.0005, 0.0557], ["Ga", 0.6682, 0.1686, 0.056], ["Ga", 0.8341, 0.5015, 0.0563], ["Ga", 0.9999, 0.8331, 0.0552], ["Ga", 1.0, 0.3345, 0.0558], ["N", 0.0, 0.5, 0.0695], ["N", 0.1667, 0.8333, 0.0695], ["N", 0.0, 0.0, 0.0695], ["N", 0.1667, 0.3333, 0.0695], ["N", 0.3333, 0.6667, 0.0695], ["N", 0.3333, 0.1667, 0.0695], ["N", 0.5, 0.5, 0.0695], ["N", 0.6667, 0.8333, 0.0695], ["N", 0.5, 0.0, 0.0695], ["N", 0.6667, 0.3333, 0.0695], ["N", 0.8333, 0.6667, 0.0695], ["N", 0.8333, 0.1667, 0.0695], ["Ga", 0.0, 0.5, 0.1116], ["Ga", 0.1667, 0.8333, 0.1116], ["Ga", 0.0, 0.0, 0.1116], ["Ga", 0.1667, 0.3333, 0.1116], ["Ga", 0.3333, 0.6667, 0.1116], ["Ga", 0.3333, 0.1667, 0.1116], ["Ga", 0.5, 0.5, 0.1116], ["Ga", 0.6667, 0.8333, 0.1116], ["Ga", 0.5, 0.0, 0.1116], ["Ga", 0.6667, 0.3333, 0.1116], ["Ga", 0.8333, 0.6667, 0.1116], ["Ga", 0.8333, 0.1667, 0.1116], ["N", 0.1667, 0.6667, 0.1253], ["N", 0.3333, 1.0, 0.1253], ["N", 0.1667, 0.1667, 0.1253], ["N", 0.3333, 0.5, 0.1253], ["N", 0.5, 0.8333, 0.1253], ["N", 0.5, 0.3333, 0.1253], ["N", 0.6667, 0.6667, 0.1253], ["N", 0.8333, 1.0, 0.1253], ["N", 0.6667, 0.1667, 0.1253], ["N", 0.8333, 0.5, 0.1253], ["N", 0.0, 0.8333, 0.1253], ["N", 1.0, 0.3333, 0.1253], ["Ga", 0.1667, 0.6667, 0.1674], ["Ga", 0.3333, 1.0, 0.1674], ["Ga", 0.1667, 0.1667, 0.1674], ["Ga", 0.3333, 0.5, 0.1674], ["Ga", 0.5, 0.8333, 0.1674], ["Ga", 0.5, 0.3333, 0.1674], ["Ga", 0.6667, 0.6667, 0.1674], ["Ga", 0.8333, 1.0, 0.1674], ["Ga", 0.6667, 0.1667, 0.1674], ["Ga", 0.8333, 0.5, 0.1674], ["Ga", 0.0, 0.8333, 0.1674], ["Ga", 1.0, 0.3333, 0.1674], ["N", 0.0, 0.5, 0.1811], ["N", 0.1667, 0.8333, 0.1811], ["N", 0.0, 0.0, 0.1811], ["N", 0.1667, 0.3333, 0.1811], ["N", 0.3333, 0.6667, 0.1811], ["N", 0.3333, 0.1667, 0.1811], ["N", 0.5, 0.5, 0.1811], ["N", 0.6667, 0.8333, 0.1811], ["N", 0.5, 0.0, 0.1811], ["N", 0.6667, 0.3333, 0.1811], ["N", 0.8333, 0.6667, 0.1811], ["N", 0.8333, 0.1667, 0.1811], ["Ga", 0.0, 0.5, 0.2232], ["Ga", 0.1667, 0.8333, 0.2232], ["Ga", 0.0, 0.0, 0.2232], ["Ga", 0.1667, 0.3333, 0.2232], ["Ga", 0.3333, 0.6667, 0.2232], ["Ga", 0.3333, 0.1667, 0.2232], ["Ga", 0.5, 0.5, 0.2232], ["Ga", 0.6667, 0.8333, 0.2232], ["Ga", 0.5, 0.0, 0.2232], ["Ga", 0.6667, 0.3333, 0.2232], ["Ga", 0.8333, 0.6667, 0.2232], ["Ga", 0.8333, 0.1667, 0.2232], ["N", 0.1667, 0.6667, 0.2369], ["N", 0.3333, 1.0, 0.2369], ["N", 0.1667, 0.1667, 0.2369], ["N", 0.3333, 0.5, 0.2369], ["N", 0.5, 0.8333, 0.2369], ["N", 0.5, 0.3333, 0.2369], ["N", 0.6667, 0.6667, 0.2369], ["N", 0.8333, 1.0, 0.2369], ["N", 0.6667, 0.1667, 0.2369], ["N", 0.8333, 0.5, 0.2369], ["N", 0.0, 0.8333, 0.2369], ["N", 1.0, 0.3333, 0.2369], ["H", 0.3333, 1.0, 0.2588], ["H", 0.1667, 0.1667, 0.2588], ["H", 0.3333, 0.5, 0.2588], ["H", 0.5, 0.8333, 0.2588], ["H", 0.6667, 0.6667, 0.2588], ["H", 0.6667, 0.1667, 0.2588], ["H", 0.8333, 0.5, 0.2588], ["H", 0.0, 0.8333, 0.2588], ["H", 1.0, 0.3333, 0.2588], ["O", 0.4949, 0.9, 0.9133], ["O", 0.6381, 0.368, 0.6482], ["O", 0.1838, 0.0983, 0.8603], ["O", 0.9083, 0.8142, 0.9047], ["Ge", 0.4274, 0.0146, 0.7483], ["Al", 0.6924, 0.1994, 0.9509], ["Al", 0.8117, 0.8804, 0.9357], ["Al", 0.7257, 0.5438, 0.6614], ["O", 0.4844, 0.8645, 0.8331], ["O", 0.5121, 0.0145, 0.7806], ["O", 0.5535, 0.5399, 0.6456], ["Al", 0.8551, 0.3444, 0.897], ["Ge", 0.0538, 0.2428, 0.6706], ["O", 0.6003, 0.8488, 0.7804], ["O", 0.2951, 0.4639, 0.916], ["O", 0.316, 0.796, 0.6755], ["Ge", 0.2913, 0.3322, 0.7284], ["Al", 0.8423, 0.7468, 0.8348], ["O", 0.7025, 0.2011, 0.9131], ["O", 0.1133, 0.1604, 0.9232], ["O", 0.1787, 0.8563, 0.9574], ["O", 0.8836, 0.5073, 0.7701], ["O", 0.2513, 0.5518, 0.7106], ["O", 0.8698, 0.497, 0.9099], ["O", 0.1341, 0.3194, 0.9618], ["Ge", 0.6189, 0.0358, 0.8356], ["O", 0.3908, 0.6587, 0.6397], ["O", 0.6628, 0.8373, 0.9602], ["O", 0.8771, 0.9408, 0.8567], ["O", 0.7032, 0.035, 0.7363], ["Al", 0.7292, 0.6687, 0.8964], ["O", 0.0062, 0.8013, 0.8496], ["O", 0.0674, 0.0564, 0.7984], ["O", 0.5806, 0.3301, 0.7863], ["O", 0.4505, 0.1007, 0.8797], ["O", 0.5516, 0.1694, 0.733], ["O", 0.9353, 0.0795, 0.6865], ["O", 0.6789, 0.7813, 0.7372], ["O", 0.8518, 0.682, 0.6395], ["Ge", 0.5308, 0.3727, 0.9335], ["O", 0.4719, 0.9498, 0.6394], ["O", 0.2584, 0.3525, 0.8089], ["Al", 0.4972, 0.8149, 0.6589], ["O", 0.3939, 0.3857, 0.6961], ["O", 0.2491, 0.1847, 0.7465], ["O", 0.1679, 0.8736, 0.6377], ["O", 0.6002, 0.1743, 0.8288], ["Ge", 0.0729, 0.4187, 0.7182], ["O", 0.1877, 0.654, 0.9098], ["O", 0.5591, 0.2581, 0.9537], ["O", 0.163, 0.4678, 0.8626], ["O", 0.3529, 0.7331, 0.9619], ["O", 0.4, 0.0649, 0.6883], ["Ge", 0.8022, 0.9942, 0.6599], ["O", 0.175, 0.9751, 0.9047], ["O", 0.6751, 0.028, 0.8703], ["O", 0.7655, 0.0602, 0.8107], ["Al", 0.875, 0.5295, 0.9458], ["O", 0.1284, 0.2896, 0.7103], ["O", 0.1756, 0.2874, 0.6437], ["O", 0.6507, 0.9522, 0.6834], ["O", 0.2581, 0.9588, 0.7577], ["O", 0.7998, 0.3723, 0.9678], ["Al", 0.7211, 0.2045, 0.7237], ["O", 0.3785, 0.4755, 0.752], ["Ge", 0.729, 0.4867, 0.7841], ["O", 0.8646, 0.1552, 0.6417], ["Ge", 0.0178, 0.3469, 0.8442], ["Al", 0.4606, 0.7595, 0.8049], ["Al", 0.1685, 0.4888, 0.9001], ["O", 0.0334, 0.3919, 0.6759], ["Al", 0.1335, 0.0113, 0.9404], ["O", 0.5611, 0.0251, 0.9642], ["O", 0.8189, 0.6404, 0.9599], ["O", 0.0075, 0.4204, 0.8115], ["Al", 0.7208, 0.6555, 0.7282], ["Ge", 0.3354, 0.4927, 0.7877], ["O", 0.6681, 0.852, 0.6395], ["Ge", 0.9835, 0.6904, 0.7058], ["Ge", 0.2631, 0.3198, 0.9365], ["O", 0.4397, 0.4278, 0.9586], ["O", 0.8922, 0.71, 0.7325], ["O", 0.1117, 0.6657, 0.7216], ["Ge", 0.4871, 0.5513, 0.6796], ["O", 0.4833, 0.3569, 0.8416], ["O", 0.0027, 0.342, 0.9124], ["O", 0.3784, 0.2737, 0.9119], ["Al", 0.5356, 0.2095, 0.6687], ["Al", 0.5828, 0.5286, 0.8344], ["O", 0.8633, 0.3086, 0.861], ["O", 0.8135, 0.8343, 0.805], ["Ge", 0.6828, 0.0436, 0.7751], ["Al", 0.0002, 0.841, 0.6515], ["Al", 0.9113, 0.0208, 0.8192], ["O", 0.3983, 0.137, 0.6396], ["O", 0.0495, 0.8417, 0.6861], ["Al", 0.5598, 0.0547, 0.8957], ["O", 0.8533, 0.038, 0.9158], ["Al", 0.9765, 0.1994, 0.9347], ["Al", 0.7637, 0.9463, 0.885], ["O", 0.5204, 0.6141, 0.8067], ["O", 0.6374, 0.5095, 0.9124], ["Ge", 0.3292, 0.9573, 0.6584], ["O", 0.0264, 0.1937, 0.8352], ["O", 0.0453, 0.5761, 0.9615], ["O", 0.4289, 0.8551, 0.7295], ["O", 0.6935, 0.6583, 0.8591], ["Al", 0.4932, 0.2388, 0.8178], ["O", 0.307, 0.633, 0.7898], ["O", 0.7898, 0.231, 0.7671], ["O", 0.873, 0.4003, 0.6343], ["Al", 0.2129, 0.0735, 0.776], ["Al", 0.6786, 0.7436, 0.7787], ["Ge", 0.2829, 0.7221, 0.7098], ["O", 0.8715, 0.5437, 0.6827], ["Al", 0.1921, 0.1856, 0.8253], ["Al", 0.6054, 0.8684, 0.7182], ["O", 0.6943, 0.2327, 0.6845], ["Al", 0.5245, 0.8652, 0.9468], ["O", 0.9668, 0.9505, 0.9593], ["O", 0.498, 0.7076, 0.6912], ["O", 0.8894, 0.3571, 0.7168], ["Ge", 0.0393, 0.9222, 0.8769], ["Ge", 0.9421, 0.3885, 0.7777], ["O", 0.0838, 0.4138, 0.7564], ["O", 0.7519, 0.573, 0.8172], ["Al", 0.318, 0.1305, 0.887], ["O", 0.3171, 0.1408, 0.8073], ["O", 0.6755, 0.5893, 0.7638], ["O", 0.6593, 0.5848, 0.6937], ["O", 0.266, 0.1438, 0.9614], ["O", 0.9533, 0.962, 0.6398], ["O", 0.6779, 0.7903, 0.9063], ["Al", 0.8622, 0.3773, 0.673], ["O", 0.8403, 0.1675, 0.9607], ["Ge", 0.197, 0.7135, 0.9437]]}, "structure_after_r2scan": {"lattice_angstrom": [[9.567, 5.524, 0.0], [-9.567, 5.524, 0.0], [0.0, 0.0, 46.551]], "sites_fractional": [["Ga", 0.9875, 0.4888, 0.6037], ["Ga", 0.1687, 0.8331, 0.5985], ["Ga", 0.9963, 0.0001, 0.6011], ["Ga", 0.1672, 0.3255, 0.6047], ["Ga", 0.336, 0.6604, 0.6036], ["Ga", 0.3443, 0.1649, 0.6032], ["Ga", 0.5009, 0.5021, 0.6052], ["Ga", 0.6664, 0.8338, 0.5999], ["Ga", 0.4992, 0.995, 0.6006], ["Ga", 0.682, 0.3427, 0.6082], ["Ga", 0.8325, 0.6675, 0.5993], ["Ga", 0.8364, 0.1696, 0.6029], ["N", 0.1632, 0.6588, 0.5912], ["N", 0.3358, 0.9976, 0.5868], ["N", 0.1718, 0.1617, 0.5901], ["N", 0.3319, 0.491, 0.5899], ["N", 0.4984, 0.8295, 0.5872], ["N", 0.5075, 0.3379, 0.5912], ["N", 0.6641, 0.6656, 0.5886], ["N", 0.8328, 0.0021, 0.5874], ["N", 0.6673, 0.1693, 0.5913], ["N", 0.8318, 0.5027, 0.5873], ["N", 0.0004, 0.8342, 0.5877], ["N", 0.0053, 0.3317, 0.5893], ["Ga", 0.166, 0.664, 0.5477], ["Ga", 0.3343, 0.0009, 0.5458], ["Ga", 0.1682, 0.1667, 0.5476], ["Ga", 0.3334, 0.498, 0.5477], ["Ga", 0.4994, 0.8327, 0.5462], ["Ga", 0.5022, 0.335, 0.5486], ["Ga", 0.6652, 0.6656, 0.5467], ["Ga", 0.8332, 0.0008, 0.5462], ["Ga", 0.6671, 0.1685, 0.548], ["Ga", 0.8323, 0.4991, 0.5465], ["Ga", 0.9996, 0.8337, 0.546], ["Ga", 0.0015, 0.3332, 0.5474], ["N", 0.0, 0.5, 0.5332], ["N", 0.1667, 0.8333, 0.5332], ["N", 0.0, 0.0, 0.5332], ["N", 0.1667, 0.3333, 0.5332], ["N", 0.3333, 0.6667, 0.5332], ["N", 0.3333, 0.1667, 0.5332], ["N", 0.5, 0.5, 0.5332], ["N", 0.6667, 0.8333, 0.5332], ["N", 0.5, 0.0, 0.5332], ["N", 0.6667, 0.3333, 0.5332], ["N", 0.8333, 0.6667, 0.5332], ["N", 0.8333, 0.1667, 0.5332], ["Ga", 0.0, 0.5, 0.4911], ["Ga", 0.1667, 0.8333, 0.4911], ["Ga", 0.0, 0.0, 0.4911], ["Ga", 0.1667, 0.3333, 0.4911], ["Ga", 0.3333, 0.6667, 0.4911], ["Ga", 0.3333, 0.1667, 0.4911], ["Ga", 0.5, 0.5, 0.4911], ["Ga", 0.6667, 0.8333, 0.4911], ["Ga", 0.5, 0.0, 0.4911], ["Ga", 0.6667, 0.3333, 0.4911], ["Ga", 0.8333, 0.6667, 0.4911], ["Ga", 0.8333, 0.1667, 0.4911], ["N", 0.1667, 0.6667, 0.4774], ["N", 0.3333, 1.0, 0.4774], ["N", 0.1667, 0.1667, 0.4774], ["N", 0.3333, 0.5, 0.4774], ["N", 0.5, 0.8333, 0.4774], ["N", 0.5, 0.3333, 0.4774], ["N", 0.6667, 0.6667, 0.4774], ["N", 0.8333, 1.0, 0.4774], ["N", 0.6667, 0.1667, 0.4774], ["N", 0.8333, 0.5, 0.4774], ["N", 0.0, 0.8333, 0.4774], ["N", 1.0, 0.3333, 0.4774], ["Ga", 0.1667, 0.6667, 0.4353], ["Ga", 0.3333, 1.0, 0.4353], ["Ga", 0.1667, 0.1667, 0.4353], ["Ga", 0.3333, 0.5, 0.4353], ["Ga", 0.5, 0.8333, 0.4353], ["Ga", 0.5, 0.3333, 0.4353], ["Ga", 0.6667, 0.6667, 0.4353], ["Ga", 0.8333, 1.0, 0.4353], ["Ga", 0.6667, 0.1667, 0.4353], ["Ga", 0.8333, 0.5, 0.4353], ["Ga", 0.0, 0.8333, 0.4353], ["Ga", 1.0, 0.3333, 0.4353], ["N", 0.0, 0.5, 0.4216], ["N", 0.1667, 0.8333, 0.4216], ["N", 0.0, 0.0, 0.4216], ["N", 0.1667, 0.3333, 0.4216], ["N", 0.3333, 0.6667, 0.4216], ["N", 0.3333, 0.1667, 0.4216], ["N", 0.5, 0.5, 0.4216], ["N", 0.6667, 0.8333, 0.4216], ["N", 0.5, 0.0, 0.4216], ["N", 0.6667, 0.3333, 0.4216], ["N", 0.8333, 0.6667, 0.4216], ["N", 0.8333, 0.1667, 0.4216], ["Ga", 0.0, 0.5, 0.3796], ["Ga", 0.1667, 0.8333, 0.3796], ["Ga", 0.0, 0.0, 0.3796], ["Ga", 0.1667, 0.3333, 0.3796], ["Ga", 0.3333, 0.6667, 0.3796], ["Ga", 0.3333, 0.1667, 0.3796], ["Ga", 0.5, 0.5, 0.3796], ["Ga", 0.6667, 0.8333, 0.3796], ["Ga", 0.5, 0.0, 0.3796], ["Ga", 0.6667, 0.3333, 0.3796], ["Ga", 0.8333, 0.6667, 0.3796], ["Ga", 0.8333, 0.1667, 0.3796], ["N", 0.1667, 0.6667, 0.3658], ["N", 0.3333, 1.0, 0.3658], ["N", 0.1667, 0.1667, 0.3658], ["N", 0.3333, 0.5, 0.3658], ["N", 0.5, 0.8333, 0.3658], ["N", 0.5, 0.3333, 0.3658], ["N", 0.6667, 0.6667, 0.3658], ["N", 0.8333, 1.0, 0.3658], ["N", 0.6667, 0.1667, 0.3658], ["N", 0.8333, 0.5, 0.3658], ["N", 0.0, 0.8333, 0.3658], ["N", 1.0, 0.3333, 0.3658], ["H", 0.3333, 1.0, 0.3439], ["H", 0.1667, 0.1667, 0.3439], ["H", 0.3333, 0.5, 0.3439], ["H", 0.5, 0.8333, 0.3439], ["H", 0.6667, 0.6667, 0.3439], ["H", 0.6667, 0.1667, 0.3439], ["H", 0.8333, 0.5, 0.3439], ["H", 0.0, 0.8333, 0.3439], ["H", 1.0, 0.3333, 0.3439], ["Ga", 0.9989, 0.5045, 0.0007], ["Ga", 0.1667, 0.8371, 0.9991], ["Ga", 0.9966, 0.9977, 0.9993], ["Ga", 0.1593, 0.3303, 0.0008], ["Ga", 0.3338, 0.6719, 0.0017], ["Ga", 0.3287, 0.165, 0.9976], ["Ga", 0.4921, 0.4916, 0.9976], ["Ga", 0.6664, 0.8337, 0.0007], ["Ga", 0.5043, 0.0053, 0.0025], ["Ga", 0.6762, 0.3422, 0.001], ["Ga", 0.8317, 0.6674, 0.9987], ["Ga", 0.8355, 0.1697, 0.0004], ["N", 0.1684, 0.6721, 0.0142], ["N", 0.3337, 0.0021, 0.013], ["N", 0.1625, 0.1653, 0.0143], ["N", 0.3312, 0.5007, 0.0122], ["N", 0.5017, 0.8349, 0.0149], ["N", 0.4997, 0.331, 0.0124], ["N", 0.6601, 0.6618, 0.0122], ["N", 0.8331, 0.0005, 0.0137], ["N", 0.6706, 0.1726, 0.015], ["N", 0.8376, 0.5092, 0.0157], ["N", 0.9999, 0.8339, 0.0132], ["N", 0.9985, 0.3385, 0.0143], ["Ga", 0.1665, 0.6677, 0.0559], ["Ga", 0.3328, 0.0005, 0.0553], ["Ga", 0.1658, 0.1659, 0.0556], ["Ga", 0.3335, 0.4999, 0.0552], ["Ga", 0.5007, 0.8336, 0.0563], ["Ga", 0.4997, 0.3327, 0.0549], ["Ga", 0.6657, 0.6652, 0.0549], ["Ga", 0.8339, 0.0003, 0.0556], ["Ga", 0.6679, 0.1681, 0.0562], ["Ga", 0.8342, 0.5016, 0.0564], ["Ga", 0.9998, 0.833, 0.0552], ["Ga", 0.9997, 0.3342, 0.0559], ["N", 0.0, 0.5, 0.0695], ["N", 0.1667, 0.8333, 0.0695], ["N", 0.0, 0.0, 0.0695], ["N", 0.1667, 0.3333, 0.0695], ["N", 0.3333, 0.6667, 0.0695], ["N", 0.3333, 0.1667, 0.0695], ["N", 0.5, 0.5, 0.0695], ["N", 0.6667, 0.8333, 0.0695], ["N", 0.5, 0.0, 0.0695], ["N", 0.6667, 0.3333, 0.0695], ["N", 0.8333, 0.6667, 0.0695], ["N", 0.8333, 0.1667, 0.0695], ["Ga", 0.0, 0.5, 0.1116], ["Ga", 0.1667, 0.8333, 0.1116], ["Ga", 0.0, 0.0, 0.1116], ["Ga", 0.1667, 0.3333, 0.1116], ["Ga", 0.3333, 0.6667, 0.1116], ["Ga", 0.3333, 0.1667, 0.1116], ["Ga", 0.5, 0.5, 0.1116], ["Ga", 0.6667, 0.8333, 0.1116], ["Ga", 0.5, 0.0, 0.1116], ["Ga", 0.6667, 0.3333, 0.1116], ["Ga", 0.8333, 0.6667, 0.1116], ["Ga", 0.8333, 0.1667, 0.1116], ["N", 0.1667, 0.6667, 0.1253], ["N", 0.3333, 1.0, 0.1253], ["N", 0.1667, 0.1667, 0.1253], ["N", 0.3333, 0.5, 0.1253], ["N", 0.5, 0.8333, 0.1253], ["N", 0.5, 0.3333, 0.1253], ["N", 0.6667, 0.6667, 0.1253], ["N", 0.8333, 1.0, 0.1253], ["N", 0.6667, 0.1667, 0.1253], ["N", 0.8333, 0.5, 0.1253], ["N", 0.0, 0.8333, 0.1253], ["N", 1.0, 0.3333, 0.1253], ["Ga", 0.1667, 0.6667, 0.1674], ["Ga", 0.3333, 1.0, 0.1674], ["Ga", 0.1667, 0.1667, 0.1674], ["Ga", 0.3333, 0.5, 0.1674], ["Ga", 0.5, 0.8333, 0.1674], ["Ga", 0.5, 0.3333, 0.1674], ["Ga", 0.6667, 0.6667, 0.1674], ["Ga", 0.8333, 1.0, 0.1674], ["Ga", 0.6667, 0.1667, 0.1674], ["Ga", 0.8333, 0.5, 0.1674], ["Ga", 0.0, 0.8333, 0.1674], ["Ga", 1.0, 0.3333, 0.1674], ["N", 0.0, 0.5, 0.1811], ["N", 0.1667, 0.8333, 0.1811], ["N", 0.0, 0.0, 0.1811], ["N", 0.1667, 0.3333, 0.1811], ["N", 0.3333, 0.6667, 0.1811], ["N", 0.3333, 0.1667, 0.1811], ["N", 0.5, 0.5, 0.1811], ["N", 0.6667, 0.8333, 0.1811], ["N", 0.5, 0.0, 0.1811], ["N", 0.6667, 0.3333, 0.1811], ["N", 0.8333, 0.6667, 0.1811], ["N", 0.8333, 0.1667, 0.1811], ["Ga", 0.0, 0.5, 0.2232], ["Ga", 0.1667, 0.8333, 0.2232], ["Ga", 0.0, 0.0, 0.2232], ["Ga", 0.1667, 0.3333, 0.2232], ["Ga", 0.3333, 0.6667, 0.2232], ["Ga", 0.3333, 0.1667, 0.2232], ["Ga", 0.5, 0.5, 0.2232], ["Ga", 0.6667, 0.8333, 0.2232], ["Ga", 0.5, 0.0, 0.2232], ["Ga", 0.6667, 0.3333, 0.2232], ["Ga", 0.8333, 0.6667, 0.2232], ["Ga", 0.8333, 0.1667, 0.2232], ["N", 0.1667, 0.6667, 0.2369], ["N", 0.3333, 1.0, 0.2369], ["N", 0.1667, 0.1667, 0.2369], ["N", 0.3333, 0.5, 0.2369], ["N", 0.5, 0.8333, 0.2369], ["N", 0.5, 0.3333, 0.2369], ["N", 0.6667, 0.6667, 0.2369], ["N", 0.8333, 1.0, 0.2369], ["N", 0.6667, 0.1667, 0.2369], ["N", 0.8333, 0.5, 0.2369], ["N", 0.0, 0.8333, 0.2369], ["N", 1.0, 0.3333, 0.2369], ["H", 0.3333, 1.0, 0.2588], ["H", 0.1667, 0.1667, 0.2588], ["H", 0.3333, 0.5, 0.2588], ["H", 0.5, 0.8333, 0.2588], ["H", 0.6667, 0.6667, 0.2588], ["H", 0.6667, 0.1667, 0.2588], ["H", 0.8333, 0.5, 0.2588], ["H", 0.0, 0.8333, 0.2588], ["H", 1.0, 0.3333, 0.2588], ["O", 0.4846, 0.8944, 0.9139], ["O", 0.6335, 0.3649, 0.6487], ["O", 0.1696, 0.0882, 0.8599], ["O", 0.8912, 0.8029, 0.9053], ["Ge", 0.4187, 0.0113, 0.7482], ["Al", 0.6805, 0.1919, 0.9507], ["Al", 0.8017, 0.8682, 0.936], ["Al", 0.7182, 0.5407, 0.6617], ["O", 0.4708, 0.8574, 0.8331], ["O", 0.5017, 0.0096, 0.7806], ["O", 0.5471, 0.5355, 0.6459], ["Al", 0.8456, 0.3374, 0.8971], ["Ge", 0.0475, 0.2418, 0.6711], ["O", 0.5874, 0.8409, 0.7808], ["O", 0.2838, 0.4535, 0.9168], ["O", 0.31, 0.7934, 0.6758], ["Ge", 0.2817, 0.3261, 0.7283], ["Al", 0.8276, 0.7307, 0.8347], ["O", 0.6926, 0.1941, 0.9128], ["O", 0.1002, 0.1501, 0.9228], ["O", 0.1718, 0.8487, 0.9574], ["O", 0.871, 0.498, 0.7709], ["O", 0.2432, 0.5477, 0.7111], ["O", 0.8639, 0.491, 0.9099], ["O", 0.1234, 0.3058, 0.9623], ["Ge", 0.6061, 0.0281, 0.8358], ["O", 0.3843, 0.6555, 0.6401], ["O", 0.6547, 0.8287, 0.9605], ["O", 0.8659, 0.9355, 0.8582], ["O", 0.6924, 0.0282, 0.7366], ["Al", 0.712, 0.6574, 0.8966], ["O", 0.9897, 0.79, 0.8503], ["O", 0.053, 0.0451, 0.7984], ["O", 0.5643, 0.3203, 0.7861], ["O", 0.4356, 0.0887, 0.8796], ["O", 0.5444, 0.1666, 0.7333], ["O", 0.9293, 0.077, 0.6866], ["O", 0.6688, 0.7755, 0.7379], ["O", 0.8463, 0.6782, 0.6398], ["Ge", 0.5174, 0.358, 0.9332], ["O", 0.4666, 0.9462, 0.6397], ["O", 0.245, 0.3439, 0.8088], ["Al", 0.4918, 0.8113, 0.6591], ["O", 0.3867, 0.3818, 0.6964], ["O", 0.2369, 0.178, 0.7465], ["O", 0.1625, 0.8695, 0.6382], ["O", 0.5892, 0.1678, 0.829], ["Ge", 0.0641, 0.4161, 0.7186], ["O", 0.1813, 0.6454, 0.91], ["O", 0.5386, 0.2364, 0.952], ["O", 0.1526, 0.4558, 0.8631], ["O", 0.3457, 0.7261, 0.9621], ["O", 0.3928, 0.0621, 0.6886], ["Ge", 0.7961, 0.9915, 0.6602], ["O", 0.1584, 0.9636, 0.9044], ["O", 0.6612, 0.0183, 0.8705], ["O", 0.7523, 0.0499, 0.8114], ["Al", 0.8655, 0.524, 0.9456], ["O", 0.1201, 0.2864, 0.7104], ["O", 0.1691, 0.2871, 0.6441], ["O", 0.6442, 0.9461, 0.6837], ["O", 0.2484, 0.953, 0.7573], ["O", 0.781, 0.3666, 0.967], ["Al", 0.7125, 0.1979, 0.7238], ["O", 0.3686, 0.4683, 0.7521], ["Ge", 0.7143, 0.4752, 0.784], ["O", 0.856, 0.1521, 0.642], ["Ge", 0.0069, 0.3372, 0.8445], ["Al", 0.4465, 0.7512, 0.8051], ["Al", 0.1585, 0.4789, 0.9005], ["O", 0.0242, 0.3888, 0.6766], ["Al", 0.1214, 0.0026, 0.9402], ["O", 0.5566, 0.017, 0.9647], ["O", 0.8149, 0.6386, 0.9601], ["O", 0.9989, 0.4137, 0.812], ["Al", 0.7126, 0.6514, 0.7288], ["Ge", 0.3202, 0.4837, 0.7874], ["O", 0.6629, 0.8494, 0.6396], ["Ge", 0.9735, 0.6845, 0.7061], ["Ge", 0.2511, 0.3073, 0.9367], ["O", 0.4308, 0.4159, 0.9588], ["O", 0.8835, 0.7038, 0.7331], ["O", 0.1015, 0.6576, 0.7213], ["Ge", 0.4801, 0.5473, 0.6798], ["O", 0.4683, 0.3461, 0.8416], ["O", 0.992, 0.333, 0.9126], ["O", 0.3646, 0.2623, 0.9115], ["Al", 0.5287, 0.2066, 0.6689], ["Al", 0.5664, 0.518, 0.8344], ["O", 0.8525, 0.2992, 0.8612], ["O", 0.7989, 0.8233, 0.8061], ["Ge", 0.6716, 0.0358, 0.7755], ["Al", 0.995, 0.8375, 0.6517], ["Al", 0.898, 0.0101, 0.8199], ["O", 0.3933, 0.1342, 0.6399], ["O", 0.0396, 0.836, 0.6865], ["Al", 0.5478, 0.0478, 0.896], ["O", 0.8389, 0.0267, 0.9167], ["Al", 0.9645, 0.1896, 0.9348], ["Al", 0.7486, 0.9369, 0.8859], ["O", 0.5076, 0.6063, 0.8068], ["O", 0.6287, 0.4986, 0.9132], ["Ge", 0.3244, 0.9543, 0.6587], ["O", 0.0141, 0.1841, 0.8352], ["O", 0.0362, 0.5679, 0.9616], ["O", 0.4202, 0.8501, 0.7297], ["O", 0.679, 0.647, 0.8591], ["Al", 0.4792, 0.2287, 0.8178], ["O", 0.2938, 0.6248, 0.7898], ["O", 0.7812, 0.2229, 0.7679], ["O", 0.8686, 0.3993, 0.6345], ["Al", 0.1993, 0.0645, 0.7759], ["Al", 0.6641, 0.7341, 0.7795], ["Ge", 0.2747, 0.7176, 0.71], ["O", 0.8608, 0.5375, 0.6833], ["Al", 0.1787, 0.1759, 0.8252], ["Al", 0.5962, 0.8621, 0.7185], ["O", 0.6863, 0.2261, 0.6846], ["Al", 0.5172, 0.8578, 0.9469], ["O", 0.9573, 0.9431, 0.9596], ["O", 0.4887, 0.7022, 0.6915], ["O", 0.8796, 0.3508, 0.7175], ["Ge", 0.0205, 0.9136, 0.8769], ["Ge", 0.932, 0.3809, 0.7783], ["O", 0.0741, 0.4078, 0.7568], ["O", 0.7359, 0.5596, 0.8174], ["Al", 0.3021, 0.1178, 0.8866], ["O", 0.3034, 0.1308, 0.8071], ["O", 0.665, 0.5822, 0.7641], ["O", 0.6521, 0.5826, 0.6941], ["O", 0.2528, 0.1341, 0.9615], ["O", 0.9494, 0.9595, 0.6401], ["O", 0.6613, 0.779, 0.9067], ["Al", 0.8528, 0.3725, 0.6731], ["O", 0.8328, 0.1669, 0.9609], ["Ge", 0.1893, 0.7053, 0.9438]]}, "definitions": "The barrier for holes is the channel's valence edge less the insulator's, and that for electrons is the insulator's conduction edge less the channel's. By our own rule, the glass's valence edge passes over one filled level for every 20 anions, which in oxides usually puts it 0.2 to 0.7 eV under the highest, and with nitrogen can put it further. Its conduction edge passes over up to as many empty levels that are spread over fewer than ten atoms.", "run_times": ["r²SCAN and HSE06 on the channel's crystal (4 atoms): 11 s on 16 vCPUs (Intel Xeon).", "melt, quench and vibrations of the glass with PET-MAD, 6 runs (116 atoms): 2,377 to 3,209 s each on 4 vCPUs (AMD EPYC).", "r²SCAN relaxation of the glass in the DFT code, 6 runs (116 atoms): 170 to 387 s each on 16 vCPUs (AMD EPYC, Intel Xeon).", "levels of the glass in the DFT code, once with HSE06 and twice with dielectric-dependent PBE0, 6 runs (116 atoms): 204 to 743 s each on 16 vCPUs (AMD EPYC, Intel Xeon).", "melt and quench of the insulator on the channel with PET-MAD, 10 runs (304 atoms): 1,402 to 1,992 s each on 16 vCPUs (AMD EPYC).", "r²SCAN relaxation of the stack in the DFT code, 10 runs (394 atoms): 361 to 663 s each on 16 vCPUs (AMD EPYC, Intel Xeon)."]}